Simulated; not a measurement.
{"formula": "HfTi2C2", "space_group": "R-3m", "property": "relaxed structure and formation energy", "method": {"name": "r²SCAN", "program": "dft", "known_error": "On alloys and other crystals with few anions or none in our tests, it missed measured formation enthalpies by 0.05 eV per atom and volumes by 1.5% on average. Its competing phases and elements may have used any of our builds. Put on one zero, their energies agreed within 0.13 meV per atom in nine of ten, but about one magnetic run in fifty ended in another state."}, "notes": ["A learned potential took the relaxation's first steps, and DFT finished it. No distortion of lower symmetry was looked for, except any that an order of spins or orbitals brings, so the crystal may be unstable against one.", "The values with spin–orbit coupling rest on a further run, with no atom moved. All the others leave it out.", "The hull is built from a list of measured and predicted phases of these elements, in the same method. Most of those were relaxed by a learned potential and then loosely by DFT, which in a few left the potential's cell as it was.", "In our tests the cohesive energies of 22 transition metals missed by 0.4 eV per atom on average, and a compound carries its elements' errors in proportion.", "The states at the Fermi level are averaged over about 0.1 eV.", "The formation energy is relative to hcp Hf, ω-Ti (lower in r²SCAN than its usual form) and graphite.", "Our list of phases has no other structure of this formula, so none was compared."], "structure": {"cell": {"a": 3.163, "c": 22.77}, "sites": [["Hf", "3a", 0, 0, 0], ["Ti", "6c", 0, 0, 0.2246], ["C", "6c", 0, 0, 0.3958]], "relaxed_in": "r²SCAN", "before_relaxation": {"source": "a calculated one from the Alexandria database", "space_group": "R-3m", "cell": {"a": 3.173, "c": 22.777}, "sites": [["Hf", "3a", 0, 0, 0], ["Ti", "6c", 0, 0, 0.2245], ["C", "6c", 0, 0, 0.3959]]}}, "values": {"formation_energy_eV_per_atom": -0.84, "energy_above_hull_meV_per_atom": 71, "cohesive_energy_eV_per_atom": 7.03, "band_gap_eV": 0.0, "states_at_fermi_level_per_eV_per_atom": 0.55, "unenhanced_sommerfeld_coefficient_mJ_per_K2_per_mol_of_atoms": 1.31, "density_g_per_cm3": 7.53, "volume_Å3_per_atom": 13.15, "magnetic_order": "none", "formation_energy_with_spin_orbit_eV_per_atom": -0.841, "band_gap_with_spin_orbit_eV": 0.0, "states_at_fermi_level_with_spin_orbit_per_eV_per_atom": 0.56, "dimensions_of_bonding": 3, "is_polar": false, "nearest_neighbours_Å": {"Ti–C": 2.11, "Hf–C": 2.31}, "neighbours": {"Hf": "6 C at 2.31 Å, 6 Ti at 3.08 Å and 6 Hf at 3.16 Å [HfC₆ octahedron, angles 86 to 94°]", "Ti": "3 C at 2.11 Å, 3 Hf at 3.08 Å and 9 Ti (6 at 3.16 and 3 at 3.21 Å)", "C": "3 Ti at 2.11 Å and 3 Hf at 2.31 Å"}, "lowest_mixture_of_other_formulas": [{"formula": "Ti3C2", "space_group": "Fddd", "share_of_atoms": 0.667, "formation_energy_eV_per_atom": -0.903, "structure_is_from": "Alexandria"}, {"formula": "Hf3C2", "space_group": "Fddd", "share_of_atoms": 0.333, "formation_energy_eV_per_atom": -0.929, "structure_is_from": "Alexandria"}], "energy_above_that_mixture_meV_per_atom": 71}, "notes_on_the_results": {"notes": ["Through its 6 C, Hf shares edges with 6 Hf and 6 Ti, and corners with 6 Ti. Through its 3 C, Ti shares edges with 3 Hf, and corners with 3 Hf and 6 Ti (Ti–C–Ti 97°).", "No lower state came from starting with parallel or opposed spins. The relaxation ended with a net 0.07 μB in its cell of 5 atoms, which counts as only a trace, so the final run had no spin."]}, "run_times": {"relaxation_and_ground_state": ["The learned potential PET-MAD, first guess at the structure, which DFT may not use (5 atoms): 11 s on 4 vCPUs (AMD EPYC).", "r²SCAN single point, 12 runs: from 6 s (5 atoms, 147 k-points, spin-polarised) to 49 s (10 atoms, 392 k-points, spin-polarised, light settings) on 4 vCPUs, summing to 2.8 min.", "r²SCAN relaxation, 2 runs (5 atoms, 722 k-points, spin-polarised, 6 steps): 57 to 59 s each on 4 vCPUs (Intel Xeon Platinum 8488C).", "r²SCAN single point with band energies (5 atoms, 784 k-points, bands at 324 k-points): 11 s on 4 vCPUs (AMD EPYC).", "r²SCAN single point with density of states (5 atoms, 432 k-points, 3,456-point k-mesh for the density of states): 9 s on 4 vCPUs (AMD EPYC).", "r²SCAN+SOC single point with density of states (5 atoms, 432 k-points, 3,456-point k-mesh for the density of states): 7 s on 16 vCPUs (AMD EPYC).", "Together these used 23 vCPU-minutes."]}}